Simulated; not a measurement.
{"formula": "Cu3AlSe4", "space_group": "I-42m", "property": "plasma frequency and Fermi velocity", "method": {"name": "r²SCAN", "program": "The DFT code and BoltzTraP2 26.3.1", "known_error": "In our tests on 28 metals, its plasma frequencies missed the measured ones by 13% in the median and were mostly too high, most of all in the magnets Fe and FeSn, at 1.7 and 2.6 times the measured."}, "notes": ["BoltzTraP2 interpolated the bands from 114 irreducible k-points. The sums over the Fermi surface are at 300 K, without spin–orbit coupling. The plasma frequency is Drude's, unscreened. All electrons are taken to have one mean free path λ, which isn't calculated. Correlations that make electrons heavier are left out."], "structure": {"cell": {"a": 5.489, "c": 11.127}, "sites": [["Cu", "2a", 0, 0, 0], ["Cu", "4d", 0, 0.5, 0.25], ["Al", "2b", 0, 0, 0.5], ["Se", "8i", 0.2482, 0.2482, 0.1256]], "relaxed_in": "r²SCAN", "starting_structure": "a calculated one from the Alexandria database"}, "values": {"plasma_frequency_eV": 3.3, "rms_fermi_velocity_1e5_m_per_s": 3.3, "resistivity_times_mean_free_path_1e-16_ohm_m2": 16.8, "lowest_plasma_frequency_eV": 3.26, "highest_plasma_frequency_eV": 3.32, "resistivity_times_mean_free_path_along_best_axis_1e-16_ohm_m2": 16.2, "resistivity_times_mean_free_path_along_worst_axis_1e-16_ohm_m2": 18.2}, "ground_state": {"method": "r²SCAN", "program": "dft", "energy_above_hull_meV_per_atom": 3, "magnetic_order": "none"}, "notes_on_the_results": {"notes": ["The plasma frequency is 3.32 eV in the ab plane and 3.26 along c, with a root mean square of 3.30. On their own k-mesh, these sums have 0.80 states per eV and atom at the Fermi level.", "The resistivity times λ is 16.2 × 10⁻¹⁶ Ω m² in the ab plane and 18.2 along c, with a harmonic mean of 16.8."]}, "run_times": {"this_property": ["r²SCAN single point with band energies, 2 runs (8 atoms, 245 k-points): 17 s (bands at 50 k-points) and 26 s (bands at 114 k-points) on 4 vCPUs (AMD EPYC).", "r²SCAN single point with band energies (8 atoms, 245 k-points, bands at 320 k-points): 19 s on 16 vCPUs (AMD EPYC).", "BoltzTraP2, band interpolation and Boltzmann transport, 2 runs (8 atoms, 5 bands): 3 s (114 irreducible k-points) and 4 s (50 irreducible k-points) on 4 vCPUs (Intel Xeon).", "Together these used 8.4 vCPU-minutes."]}}